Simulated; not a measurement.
{"formula": "Sr2Cu2O5", "space_group": "Pbam", "property": "dilute substitutional solute", "of": {"solute": "Al"}, "method": {"name": "r²SCAN supercell, relaxed in a fixed cell and corrected for its strain", "program": "dft", "known_error": "In pure non-magnetic metals, plain r²SCAN missed 22 measured heats of solution by 0.13 eV on average and up to 0.5, 32 changes of volume by 0.6 Å³ and up to 3.8, with transition metals' the worst, and 18 bindings with a vacancy by 0.07 eV and up to 0.2, and all three heats at saturation were 0.3 to 0.7 eV too high; no compound was checked."}, "notes": ["One atom of Al took the place of one of Cu or Sr or O in a supercell of 108 atoms that repeats every 11.0 Å, and the atoms were relaxed in the fixed cell. Each of five unlike sites was calculated.", "An element's sites are numbered in the order in which the structure lists them."], "caution": "The crystal's structure or ground state is in some doubt; see the notes after the results.", "structure": {"cell": {"a": 5.481, "b": 10.898, "c": 3.695}, "sites": [["Sr", "4g", 0.2168, 0.1348, 0], ["Cu", "4h", 0.2436, 0.3783, 0.5], ["O", "2b", 0, 0, 0.5], ["O", "4g", 0.2022, 0.4027, 0], ["O", "4h", 0.0105, 0.732, 0.5]], "relaxed_in": "r²SCAN", "starting_structure": "a calculated one from the Materials Project"}, "values": {"replaces": "Cu", "heat_of_solution_from_its_element_eV": -7.02, "chemical_potential_of_the_replaced_atom_for_that_heat_from_its_element_eV": -0.94, "heat_of_solution_at_saturation_eV": 0.45, "change_of_volume_Å3_per_solute_atom": 2.1}, "ground_state": {"method": "r²SCAN", "program": "dft", "energy_above_hull_meV_per_atom": 55, "magnetic_order": "none"}, "notes_on_the_results": {"notes": ["Its heat of solution on Cu is −7.02 eV, counted from fcc Al (space group Fm-3m), so dissolving it gives off heat. By these energies the host lies above a mixture of other phases, and so can't grow in equilibrium. The conditions that those would set stand in for its growth, and of them the one that needs the least of its gas is taken, with a chemical potential, counted from the element at 0 K, of −0.94 eV for Cu, in equilibrium with solid SrCu₂O₄ (structure by analogy), solid Sr₄Cu₂O₇ from the Materials Project and solid Sr₂CuO₃ from the Materials Project. Those conditions are richer in its gas than 1 bar at 1000 K, so that limit isn't kept here. The heat would be −5.06 eV on Sr, −4.98 eV on O3, −3.74 eV on O2 and −2.03 eV on O1. At saturation the heat on Cu is 0.45 eV, with chemical potentials, counted from the elements at 0 K, of −7.46 eV for Al and −0.94 eV for Cu, in equilibrium with solid SrCu₂O₄ (structure by analogy), solid Sr₄Cu₂O₇ from the Materials Project, solid Sr₃Al₄O₉ (structure by analogy) and solid Sr₂CuO₃ from the Materials Project. That heat depends on how stable solid SrCu₂O₄ and solid Sr₃Al₄O₉ really are, for which only a predicted structure was used. The higher the heat at saturation, the less dissolves. The host lies 55 meV per atom above its competing phases of other formulas, and is taken as level with them for the chemical potentials, which is a convention: setting them by the host and some of those phases could move a heat by many times that much.", "With the Al on Cu, relaxing moves the nearest atoms: 5 O by 0.04 to 0.15 Å inwards. The Al ends 0.23 Å off the site, and as nearest neighbours has 5 O at 1.80 to 1.91 Å. By the cell's stress and the host's bulk modulus, each atom of Al would swell the crystal by 2.1 Å³, or 17% of a mean atom's volume. The Al itself has next to no moment. The cell has a net moment of 1.02 μB. The host's largest moments, up to 0.34 μB, are on 1 O at 1.8 Å and 1 O at 1.9 Å from the solute's site. The heat is that of this magnetic state, though a real metal may screen such moments, and the functional may overstate them.", "On Sr the Al would change the volume by −4.9 Å³, ends 0.56 Å off the site, and has 5 O at 1.85 to 1.98 Å. On O2 it would change the volume by +19.3 Å³, ends 0.89 Å off the site, and has 3 O at 1.74 Å. On O1 it would change the volume by +37.3 Å³, ends 0.70 Å off the site, and has 4 O at 1.70 to 1.81 Å.", "With the Al on O3, a check fails. Of the 60 atoms over 5.1 Å away, it moves 1 by more than the 0.5 Å that is allowed. The largest such move is O's 0.59 Å, so the supercell may be too small for it, or the crystal unstable. That bears only on a much dearer site's figure.", "No site between the atoms was calculated. Each cell was relaxed again after the Al had been pushed 0.3 Å off its place, so that no symmetry could hold it. That lowered the cell's energy by 0.04 eV for the lone Al on Cu, 0.75 eV for the lone Al on O3 and 0.78 eV for the lone Al on O1, and the results above are for those forms. A lower form may still have been missed. Zero-point motion and the entropy of vibrations are left out.", "The remaining notes are on the crystal's structure and ground state.", "Learned potentials relaxed some other structures of this formula and put them higher, and DFT didn't calculate them, so one may still be lower.", "By the formula's charges, there are holes on its Cu or its anions, which r²SCAN may spread too far. So the real crystal may have moments or a gap, as most other salts with such holes do in our calculations."]}, "run_times": {"this_property": ["Choice of a supercell: 2 s on 16 vCPUs (AMD EPYC).", "r²SCAN single point (18 atoms, 864 k-points): 19 s on 16 vCPUs (AMD EPYC).", "r²SCAN single point, 15 runs: from 19 s (18 atoms, 864 k-points) to 19 min (108 atoms, 144 k-points, spin-polarised) on 16 vCPUs, summing to 1.8 h.", "r²SCAN single point, 3 runs (108 atoms, 144 k-points, spin-polarised): 16 to 24 min each on 32 vCPUs (Intel Xeon), summing to 63 min.", "r²SCAN relaxation in a fixed cell, 23 runs (108 atoms, 3×3×3 k-mesh): from 1.9 min (6 steps) to 31 min (spin-polarised, 25 steps) on 16 vCPUs (AMD EPYC), summing to 2.7 h.", "Together these used 106 vCPU-hours.", "Its runs, timed or not, include those on the perfect crystal, but not any shared ones behind its elements' energies and its competing phases."]}}